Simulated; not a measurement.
{"formula": "NaLi2CuBr4", "space_group": "I-42m", "property": "point defect", "of": {"defect": "Na vacancy"}, "method": {"name": "r²SCAN+rVV10 supercell at one k-point, searched from several starting structures in PBEsol, corrected for its size, and set against HSE06's band edges", "program": "VASP 6.6.1, with our DFT code for the band edges and the permittivity, and pydefect 0.10.1 for the correction"}, "notes": ["Charges from +1 to −1 were calculated, in a supercell of 48 atoms whose images lie 11.1 Å apart. There, at one mean-value k-point, away from Γ, VASP relaxed six defect structures with PBEsol, and then, with r²SCAN+rVV10, the best at each charge that the defect held. A relaxation stops, often at its first step in the second functional, once it is predicted to gain under 4 meV more in the first or 8 meV in the second, and that gain is counted. One that runs out of steps may have up to 50 meV left. The size correction (after Kumagai and Oba) uses a static permittivity of 4.7.", "The remaining notes are on the crystal's structure and ground state.", "r²SCAN binds monovalent Cu in halides too weakly against divalent Cu and the metal, by 0.3 to 0.5 eV for each Cu atom in our tests against measurement. So it makes the real CuCl, CuBr and CuI unstable, and halides with less Cu too stable.", "r²SCAN+rVV10 puts Cu's and Ag's filled d levels too high, so such a compound's gap is typically 1 to 2 eV too narrow, and can close."], "caution": "Some of these results are doubtful; see the notes after them.", "structure": {"cell": {"a": 6.039, "c": 11.353}, "sites": [["Na", "2a", 0, 0, 0], ["Li", "4d", 0, 0.5, 0.25], ["Cu", "2b", 0, 0, 0.5], ["Br", "8i", 0.2263, 0.2263, 0.3675]], "relaxed_in": "r²SCAN+rVV10", "starting_structure": "a calculated one from the Alexandria database"}, "values": {"stable_charges": null, "transition_levels": null, "formation_energy_with_fermi_level_at_valence_band_top_eV": null, "formation_energy_with_fermi_level_in_mid_gap_eV": null}, "ground_state": {"method": "r²SCAN+rVV10", "program": "our DFT code", "energy_above_hull_meV_per_atom": 66, "magnetic_order": "none"}, "notes_on_the_results": {"notes": ["The band edges are HSE06's, by our DFT code, 4.0 eV apart. Aligned by the mean electrostatic potential, HSE06's valence-band top lies 1.13 eV below r²SCAN+rVV10's, and its conduction-band bottom 0.26 eV above r²SCAN+rVV10's, whose gap is 2.64 eV with the supercell's settings. Unless it is said below, a deep level stays put while those edges move, so its depth changes by that edge's shift.", "The defect's levels aren't settled, since at a charge of 0 a run didn't finish or didn't settle.", "The study goes on without counting those runs of the defect, so none of the numbers below is settled. As the Fermi level rises through the gap, the defect's charge goes from 0 to −1. (0/−1) lies 1.28 eV above the valence-band top and 2.75 eV below the conduction-band bottom: its hole traps itself on a single Cu (one with 4 Br neighbours). That comes from the closed shell's own orbital, counted from the band edge, which avoids the self-interaction that spreads such a carrier. This level moves with that edge, so HSE06's shift is no part of its depth.", "At a charge of −1, its 4 nearest Br (at first 2.78 Å away) move about 0.15 Å inwards. At a charge of 0 the defect has the trapped hole. 86% of its orbital is on one Cu, with 6% on one Br nearby. The Cu's 4 bonds to Br, of 2.40 to 2.49 Å, change by between −0.07 and +0.01 Å. Farther out, one Li at 4.28 Å moves most, by 0.19 Å.", "Formation energy, not settled: −0.62 eV with the Fermi level in mid-gap (0.11 eV at the valence-band top and −2.64 eV at the conduction-band bottom), with a chemical potential, counted from the element at 0 K, of −2.89 eV for Na, in equilibrium with elemental Cu, solid Cu₃Br₄ from OQMD and solid NaBr from the Materials Project. By these energies the crystal can't form from Br₂ at 1000 K and 1 bar (−1.08 eV for Br), so, of the growths that its competing phases allow, the one that needs the least of that gas is taken, whether or not it is the best. Where the energy is below zero, the defect would form until it had moved the Fermi level. These energies put the crystal 66 meV per atom above its competing phases of other formulas, so it is taken as level with them, which narrows the chemical potentials' range or fixes them.", "At a charge of 0 the defect can capture an electron from the conduction-band bottom, which frees 2.75 eV. Its luminescence isn't settled, since its levels aren't, so these numbers are only for information. The atoms then move, by 2.6 amu^½ Å in mass-weighted distance, and give 0.40 eV to phonons, so the emission peaks at 2.35 eV. Of that relaxation, 0.21 eV is the correction for the cell's size, mostly for the ions' polarisation beyond it. The motion and its forces are only those within the cell. By the forces that set off that motion, the phonons' mean energy is 34 meV, and so the Huang–Rhys factor is 12. That makes the band 0.28 eV wide at half its height in the cold, and 0.36 eV at 300 K. The two states' parabolas cross 3.5 eV up, which is the classical barrier to capture without light. Any error in HSE06's gap passes into these energies."], "on_the_method": {"known_error": "This sort of defect wasn't checked systematically, but donors' levels deeper than 0.1 eV were 0.4 eV from measured ones on average, and anion vacancies' 0.6 eV; formation energies were 0.5 eV off for Schottky and Frenkel pairs, nearly all in halides, and a like calculation of neutral oxygen vacancies was 0.8 eV off."}}, "run_times": {"this_property": ["Our DFT code, r²SCAN single point, 2 runs (8 atoms): 10 s (75 k-points) and 13 s (200 k-points) on 4 vCPUs (Intel Xeon).", "Our DFT code, r²SCAN single point with band energies, 3 runs (8 atoms): from 11 s (75 k-points, bands at 3 k-points) to 16 s (75 k-points, bands at 49 k-points) on 4 vCPUs (Intel Xeon), summing to 40 s.", "Our DFT code, HSE06 single point (8 atoms, 75 k-points): 33 s on 16 vCPUs (Intel Xeon).", "Our DFT code, r²SCAN DFPT Γ-point phonons, permittivity and Born charges with their ground state (8 atoms, 75 k-points, further k-points of its own for the field's response): 25 s on 16 vCPUs (Intel Xeon).", "pydefect, finite-size charge corrections, 13 runs: 2 s each on 4 vCPUs (Intel Xeon), summing to 26 s.", "Its runs, timed or not, include those on the perfect crystal, and any on an element, but not those behind its hull of competing phases."]}}